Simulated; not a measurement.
{"formula": "Y2MoO3(SeO3)3", "space_group": "P-1", "property": "point defect", "of": {"defect": "interstitial Y"}, "method": {"name": "DD-RSH-CAM supercell at one k-point, with the atoms held where r²SCAN left them after a search in PBEsol, and corrected for its size", "program": "VASP 6.6.1, with our DFT code for the band gap and the permittivities, and pydefect 0.10.1 for the correction"}, "notes": ["Charges from +3 to −1 were calculated, in a supercell of 108 atoms whose images lie 9.9 Å apart. There, at one mean-value k-point, away from Γ, VASP relaxed 14 defect structures with PBEsol, and then, with r²SCAN, the best at each charge that the defect held. A relaxation stops, often at its first step in the second functional, once it is predicted to gain under 4 meV more in the first or 8 meV in the second, and that gain is counted. One that runs out of steps may have up to 50 meV left. The size correction (after Kumagai and Oba) uses a static permittivity of 9.2 to 13.0 by axis.", "Each charge's spin was chosen at a k-point that splits degenerate levels, and in PBEsol unless another came close there, so a higher one may be the true one. Only its likeliest places were calculated, so a lower one may have been missed. Only the nearest neighbours are listed, so longer bonds may be left out.", "The remaining notes are on the crystal's structure and ground state.", "In a wide-gap oxide of Ti, V, Nb, Ta, Mo or W, the gap in r²SCAN is typically 0 to 15% below the measured edge of absorption, by our tests."], "caution": "Some of these results are doubtful; see the notes after them.", "structure": {"cell": {"a": 6.513, "b": 7.086, "c": 10.783, "alpha": 84.84, "beta": 73.19, "gamma": 86.46}, "sites": [["Y", "2i", 0.2027, 0.1825, 0.1686], ["Y", "2i", 0.2676, 0.3608, 0.4909], ["Mo", "2i", 0.2782, 0.1077, 0.7946], ["Se", "2i", 0.2026, 0.6604, 0.2167], ["Se", "2i", 0.2123, 0.8599, 0.5064], ["Se", "2i", 0.3424, 0.6368, 0.8578], ["O", "2i", 0.0402, 0.1916, 0.393], ["O", "2i", 0.0593, 0.8723, 0.1959], ["O", "2i", 0.0816, 0.6001, 0.3816], ["O", "2i", 0.1, 0.4996, 0.149], ["O", "2i", 0.1775, 0.8287, 0.8208], ["O", "2i", 0.2133, 0.1665, 0.9549], ["O", "2i", 0.2817, 0.0381, 0.5831], ["O", "2i", 0.3062, 0.3255, 0.7011], ["O", "2i", 0.3585, 0.662, 0.5403], ["O", "2i", 0.4269, 0.3453, 0.2706], ["O", "2i", 0.4499, 0.7282, 0.9617], ["O", "2i", 0.4533, 0.9752, 0.2323]], "relaxed_in": "r²SCAN", "starting_structure": "a measured one from the Crystallography Open Database"}, "values": {"host_band_gap_eV": 5.37, "stable_charges": [3, 1, 0], "transition_levels": [{"charges": "+3/+1", "above_valence_band_eV": 2.84, "below_conduction_band_eV": 2.53}, {"charges": "+1/0", "above_valence_band_eV": 3.63, "below_conduction_band_eV": 1.75}]}, "ground_state": {"method": "r²SCAN", "program": "our DFT code", "energy_above_hull_meV_per_atom": 0, "magnetic_order": "none"}, "notes_on_the_results": {"notes": ["VASP then ran DD-RSH-CAM on five of the defect's structures and on the perfect cell, with the atoms held. Those are the states that were stable in r²SCAN or might become so, and the hybrid hasn't tested any other charge. The valence-band top is the perfect cell's highest level, moved by r²SCAN's step from its k-point to the true top, and the gap of 5.4 eV is DD-RSH-CAM's by our DFT code. DD-RSH-CAM's share of exact exchange falls from 100% at short range to 25% at long range, which is the inverse of the crystal's electronic permittivity, and is half way between at 0.3 Å. Where a band edge is made of d levels whose shell isn't full, DD-RSH-CAM's gap can be far too wide: by 1 to 3 eV in the monoxides from MnO to NiO (Liu et al., 2020, J. Phys.: Condens. Matter 32, 015502). In our tests it is 0.7 eV too wide in TiO₂, whose shell is empty, and in LiCoO₂, whose cobalt has no moment, it is 6.5 eV where HSE06 gives 4.2.", "As the Fermi level rises through the gap, the defect's charge goes from +3 to +1, then 0. (+3/+1) lies 2.84 eV above the valence-band top and 2.53 eV below the conduction-band bottom. It takes more than one electron at once (negative U), and there the charge +2 lies 0.17 eV higher. (+1/0) lies 3.63 eV above the valence-band top and 1.75 eV below the conduction-band bottom. No negative state was found to be stable in the gap.", "Counting from the valence-band top, the study from r²SCAN's energies, in HSE06's gap of 4.2 eV, has (+3/+1) at 2.01 eV; (+1/0) at 3.28 eV. That puts (+3/+1) 2.18 eV and (+1/0) 0.90 eV below HSE06's conduction-band bottom.", "At a charge of +3, it has 7 O at 2.17 to 2.46 Å. At a charge of +1, it has 6 O at 2.10 to 2.52 Å, and one Se atom has moved 1.9 Å away from it. At a charge of 0, with one unpaired electron and 75% of the atoms' spin on one Mo, it has 6 O at 2.15 to 2.47 Å, and one Se atom has moved 0.9 Å away from it.", "At a charge of +1, DD-RSH-CAM leaves a force of 2.1 eV/Å, net of any in the perfect cell, on an atom, so that state might gain up to some tenths of an eV by relaxing."], "on_the_method": {"known_error": "This sort of defect wasn't checked systematically, but donors' levels deeper than 0.1 eV were 0.4 eV from measured ones on average, and anion vacancies' 0.2 eV."}}, "run_times": {"this_property": ["Our DFT code, r²SCAN DFPT permittivity and Born charges with their ground state (36 atoms, 24 k-points, further k-points of its own for the field's response): 55 s on 16 vCPUs (Intel Xeon).", "Our DFT code, RPA@r²SCAN dielectric matrix at one q-point with its ground state (36 atoms, 2 k-points, 1,978 empty bands, 150 eV screening cutoff): 2.6 min on 16 vCPUs (Intel Xeon).", "Our DFT code, DD-RSH-CAM single point (36 atoms, 12 k-points): 5.1 min on 16 vCPUs (Intel Xeon).", "Our DFT code, DD-RSH-CAM's screened stand-in single point with band energies (36 atoms, 12 k-points, bands at 3 k-points): 7.6 min on 16 vCPUs (Intel Xeon).", "Our DFT code, r²SCAN single point (36 atoms, 24 k-points): 10 s on 16 vCPUs (AMD EPYC).", "Our DFT code, HSE06 single point with band energies (36 atoms, 12 k-points, bands at 3 k-points): 4.8 min on 16 vCPUs (AMD EPYC).", "Our DFT code, r²SCAN single point with band energies (36 atoms, 48 k-points, bands at 4 k-points): 17 s on 16 vCPUs (AMD EPYC).", "Our DFT code, r²SCAN DFPT Γ-point phonons, permittivity and Born charges with their ground state (36 atoms, 24 k-points, further k-points of its own for the field's response): 2.1 min on 16 vCPUs (AMD EPYC).", "pydefect, finite-size charge corrections, 19 runs: 2 to 4 s each on 4 vCPUs, summing to 59 s.", "Its runs, timed or not, include those on the perfect crystal, and the semilocal search for the defect's structures."]}}